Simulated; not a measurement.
{"formula": "GdMnGe", "space_group": "Pnma", "property": "orbital make-up of the electronic states", "method": {"name": "r²SCAN, with Löwdin's projections of the states", "program": "our DFT code", "known_error": "In our tests on 61 crystals, our DFT code and VASP agreed within 0.05 eV on a centre and 1 point on a share nine times in ten, but another choice of orbitals often changes a share by 10 to 60% of itself, and typically moves a centre by 0.1 eV, or by 0.3 for an early metal's d and 0.7 for a metal's p."}, "notes": ["Our DFT code projects the states on free atoms' orbitals, made orthogonal by Löwdin's method, and our own script averages over energy, so counts and shares are approximate.", "A shell's centre is the mean energy of the middle 80% of its filled states, over all its element's atoms, and its marks are the means around their 10% and 90% points. Its count includes its share of the bonds, so a formally empty shell has one too.", "r²SCAN puts Gd's filled 4f states about 3 eV too high, and its empty ones too low.", "Energies are from the Fermi level, and states are counted down to −12 eV, or −17 for Gd 5d, Ge 4s and Ge 4p. A shell may have gaps between its marks, so its centre is a mean and needn't be a level. Weight in a distant band can pull a mark far out, and the centre too.", "Densities of states are of both spins, and are converged to about 5%, except beside narrow peaks and in dips. Those at the Fermi level are averaged over about 0.1 eV, so beside a steep edge they take in its tail.", "The rest of the states lies in shells that aren't named, such as most elements' outer s, or in no orbital, as between the atoms. Most metals' empty p shells aren't projected on, so their neighbours' counts and shares take in part of that weight.", "The d shell of Gd is wide enough to take in part of the neighbours' states, so its weight in the filled states and at the Fermi level can be too high.", "These states are calculated without spin–orbit coupling, which would split Gd 4f.", "The remaining notes are on the crystal's structure and ground state.", "A real form can lie above another if it is made at high pressure or temperature. DFT can also misrank two forms, as r²SCAN puts rutile above anatase, and hcp Co above bcc.", "A non-collinear magnetic order, of which none was calculated, may be lower.", "r²SCAN can give a metal moments that are too large, or that the real one lacks, and can choose the wrong order.", "r²SCAN's large moments on Mn made several metals' volumes over 5% too large in our tests."], "caution": "The crystal's structure or ground state is in some doubt; see the notes after the results.", "structure": {"cell": {"a": 7.196, "b": 4.183, "c": 8.15}, "sites": [["Gd", "4c", 0.0194, 0.25, 0.1746], ["Mn", "4c", 0.1403, 0.25, 0.5586], ["Ge", "4c", 0.2794, 0.25, 0.8806]], "relaxed_in": "r²SCAN", "starting_structure": "a measured one from the Crystallography Open Database"}, "values": {"filled_shells": {"Gd 5d": {"electrons_per_atom": 2.3, "centre_eV": -2.29, "lower_mark_eV": -7.0, "upper_mark_eV": -0.5}, "Gd 4f": {"electrons_per_atom": 7.0, "centre_eV": -5.34, "lower_mark_eV": -5.4, "upper_mark_eV": -5.3}, "Mn 3d": {"electrons_per_atom": 5.5, "centre_eV": -3.4, "lower_mark_eV": -4.3, "upper_mark_eV": -1.4}, "Ge 4s": {"electrons_per_atom": 1.4, "centre_eV": -8.99, "lower_mark_eV": -9.6, "upper_mark_eV": -6.1}, "Ge 4p": {"electrons_per_atom": 3.4, "centre_eV": -2.7, "lower_mark_eV": -4.7, "upper_mark_eV": -1.1}}, "states_at_the_fermi_level_per_eV_per_atom": 0.44, "mean_states_per_eV_per_atom_in_ranges_from_the_fermi_level": {"−1.5 to 0 eV": 0.5, "−0.3 to 0 eV": 0.24, "0 to 0.3 eV": 0.51, "0 to 1.5 eV": 0.84}, "shares_at_the_fermi_level_percent": {"Gd 5d": 38, "Mn 3d": 38, "Ge 4p": 8, "Gd 4f": 2, "Ge 4s": 1, "the rest": 14}, "states_at_the_fermi_level_per_eV_per_atom_of_its_element": {"Gd 5d": 0.5, "Gd 4f": 0.022, "Mn 3d": 0.5, "Ge 4s": 0.015, "Ge 4p": 0.1}}, "ground_state": {"method": "r²SCAN", "program": "our DFT code", "energy_above_hull_meV_per_atom": 10, "magnetic_order": "antiferromagnetic"}, "notes_on_the_results": {"notes": ["Within 1.5 eV of the Fermi level the density of states, per eV and atom and averaged over about 0.1 eV, is highest (1.52) at the upper end of that range. Within 1.5 eV of the Fermi level it is lowest (0.20) at −0.15 eV.", "The remaining notes are on the crystal's structure and ground state.", "The crystal lies 10 meV per atom above another structure of this formula, one built by analogy with a form of GdMnSi, in space group P4/nmm.", "In its magnetic order, a distortion shifts atoms by up to 0.01 Å, which is averaged out in the structure that is given."]}, "run_times": {"this_property": ["Our DFT code, r²SCAN single point with density of states (24 atoms, 135 k-points, 640-point k-mesh for the density of states, spin-polarised): 14 min on 16 vCPUs (AMD EPYC)."]}}